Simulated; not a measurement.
{"material": "amorphous SiO₂/largely crystalline HfO₂ with an oxide layer of 50% Ho and 50% Tl", "family": "dipole layers between amorphous silica and largely crystalline hafnia", "design": {"dopant": "Ho", "codopant": "Tl", "share": 50}, "added_cations_1e14_per_cm2": {"Ho": 3.63, "Tl": 3.63}, "method": "Learned potentials made this structure. NEP89 quenched the two films, and PET-MAD relaxed them, and then, with every mass set to 25 u, melted the middle of the stack at 5000 K, held it at 3200 K for 4.5 ps, cooled it to 1400 K in 9 ps and then to 100 K, and relaxed it. r²SCAN in our DFT code at 500 eV (PAW, Γ point, dipole correction) then relaxed it for up to 12 steps, towards 0.12 eV/Å. Atoms tagged 0 stayed where the potentials put them, and those tagged 2 moved as one body. The undoped stacks' and crystalline oxides' values were calculated beforehand in our DFT code, with the same PAW files. A threshold shift is the vacuum step of a blank, which is the same stack with a layer of HfO₂, less this stack's. The learned potential is poor for open 4f shells, so it melted Y in place of Ho, and only the DFT relaxation tells the two apart. There Ho is trivalent, with its 4f electrons held in the core, so their levels are left out of the gap.", "check_against_measurements": "This method missed its check: for six elements, differences between mean shifts were 0.32 V off, where 0.25 was allowed and predicting no change gives 0.44. That supports a large change's direction, and not its size. The other quantities are unchecked. No measured shift was compared for Ho. No measured shift was compared for Tl.", "limits": "There is no silicon channel, gate metal or fixed charge, and the layer was put at the interface by hand. The potentials have no explicit long-range electrostatics. PET-MAD's energies favour large dipoles more than r²SCAN's do, so it probably exaggerates differences between layers. The slab's free faces can set its gap. The melt's height is fixed by an assumed volume for each oxide, which the added thickness mostly repeats.", "note": "This is one small glass. Its step scatters from glass to glass by 0.6 to 1.2 V, depending on the layer, so only the mean of many is a prediction. A state's shares are as our DFT code divides it among the atoms, and another division would give other shares.", "caution": "Some of these results are doubtful; see the notes after them.", "zero_of_the_shifts": "The blank only adds HfO₂ to HfO₂, which should shift nothing, yet its vacuum step lies 0.26 ± 0.05 V from that of the stack with no layer, for an unknown cause. So the zero of these shifts is unsure by about that much, and those from the blank were mostly more negative than the measured ones.", "threshold_shift_of_all_cells_V": {"mean": -0.807, "standard_error": 0.076, "cells": 126, "mean_from_the_stack_with_no_layer": -0.536}, "r2SCAN": {"vacuum_step_hafnia_less_silica_eV": -1.421, "slab_gap_eV": 3.739, "highest_filled_state_shares": {"O": 0.66, "Si": 0.02, "Hf": 0.01, "Tl": 0.31, "Ho": 0.01}, "lowest_empty_state_shares": {"O": 0.41, "Si": 0.01, "Hf": 0.23, "Tl": 0.35, "Ho": 0.01}, "threshold_shift_V": 0.367, "largest_force_left_eV_per_angstrom": 0.111, "dopants": {"Ho": {"effective_coordination_number": 5.53, "oxygen_bond_angstrom": 2.279, "share_of_its_oxygens_on_Si": 0.24, "share_of_its_oxygens_on_Hf": 0.71}, "Tl": {"effective_coordination_number": 3.23, "oxygen_bond_angstrom": 2.606, "share_of_its_oxygens_on_Si": 0.45, "share_of_its_oxygens_on_Hf": 0.45}}, "Si_O_Si_bridges": 45, "oxygens_on_one_Si": 6, "O_O_bonds": 0}, "structure_from_the_learned_potentials": {"cell_angstrom": [10.5, 10.5, 29.0], "elements": "O Si O O O Si Si Si Si O O Si O O Si O O Si O O O Si O O O O O Si Si Si O O O O O Si O Si O Si O O O Si Si O O O Si Si O O Si O Si O O O O O O Si O O Si O O O O O O Si Hf O O Hf O Hf O Hf O O Hf O Hf O O O O O Hf Hf Hf O O Hf O O O Hf O Hf O Hf O O O O Hf Hf Hf Hf O Hf O O O Hf O O O O O Hf O Hf O O O O Hf O O O O Hf O O O O O Hf O O Tl O O O O O O Tl Tl Tl O Ho Ho Ho Ho O", "tags": "0001011010000111101011011110001101000101110000011001111010000110010101112222112111222211111122212211222211112211122221122121221111122111212222111111111111111111", "positions_angstrom": [[9.705, 2.914, 5.239], [5.353, 4.503, 6.65], [2.316, 9.972, 5.764], [4.634, 4.27, 10.679], [0.91, 6.389, 7.58], [8.003, 2.115, 11.499], [3.62, 1.72, 13.881], [0.956, 6.766, 5.98], [2.647, 7.03, 11.528], [6.154, 0.969, 7.846], [7.594, 1.298, 5.677], [10.492, 2.656, 8.39], [0.578, 3.699, 7.294], [7.606, 8.633, 10.143], [4.033, 3.785, 9.247], [1.646, 6.924, 10.216], [2.364, 10.268, 10.236], [9.18, 1.547, 6.016], [5.353, 10.086, 9.997], [6.654, 5.392, 6.271], [2.503, 5.786, 12.601], [2.439, 10.134, 11.88], [1.204, 1.643, 8.767], [1.048, 0.204, 12.483], [6.425, 9.636, 12.352], [3.376, 3.142, 13.057], [9.592, 1.814, 11.757], [7.882, 5.614, 7.276], [3.874, 9.891, 6.3], [2.011, 6.292, 8.765], [7.837, 3.639, 10.923], [6.488, 6.287, 10.444], [5.508, 2.968, 6.133], [4.14, 6.929, 10.935], [10.183, 0.298, 5.666], [0.75, 9.684, 6.229], [4.953, 0.424, 5.598], [7.697, 7.097, 9.625], [9.308, 1.839, 7.614], [3.584, 4.744, 13.362], [10.297, 10.301, 10.222], [3.431, 4.801, 14.972], [0.666, 5.363, 5.157], [6.073, 1.426, 6.28], [3.725, 6.947, 6.463], [9.153, 5.271, 6.432], [5.13, 4.514, 8.271], [2.594, 4.658, 9.071], [8.638, 4.488, 9.815], [10.303, 4.247, 5.973], [4.221, 5.457, 6.005], [9.982, 3.621, 9.577], [1.068, 0.067, 9.235], [7.495, 0.866, 10.565], [5.168, 5.701, 11.194], [3.804, 10.355, 7.865], [9.098, 9.866, 12.707], [2.442, 7.147, 5.527], [4.506, 8.368, 6.226], [0.769, 9.697, 7.863], [0.193, 8.203, 5.764], [6.759, 9.918, 10.822], [5.039, 1.731, 14.675], [7.91, 7.113, 7.927], [4.909, 0.551, 8.814], [2.497, 8.509, 12.213], [7.689, 4.542, 8.497], [4.217, 2.121, 9.19], [3.37, 6.848, 8.059], [3.543, 0.483, 12.74], [8.928, 6.085, 10.145], [10.064, 0.244, 11.795], [0.793, 6.54, 23.404], [0.784, 2.538, 21.836], [0.792, 5.064, 22.02], [4.29, 1.286, 23.416], [7.89, 10.05, 18.172], [1.774, 7.089, 19.732], [2.542, 5.39, 23.836], [2.313, 4.666, 16.684], [1.274, 5.459, 18.693], [3.682, 7.312, 19.112], [6.04, 3.95, 22.31], [6.042, 0.138, 23.843], [0.789, 1.283, 23.416], [7.788, 10.317, 22.022], [5.146, 0.826, 19.604], [9.349, 4.512, 17.483], [0.721, 8.105, 18.492], [2.539, 3.708, 20.212], [5.311, 6.092, 18.586], [0.62, 10.181, 19.242], [7.791, 6.539, 23.407], [4.287, 7.787, 21.829], [0.79, 10.318, 22.015], [8.001, 4.544, 18.978], [2.539, 2.58, 23.791], [7.786, 2.54, 21.831], [7.614, 2.267, 15.651], [10.143, 6.348, 17.402], [6.043, 7.829, 23.784], [7.79, 1.288, 23.415], [4.292, 10.314, 22.028], [2.54, 3.948, 22.315], [5.687, 3.842, 19.913], [2.509, 1.44, 15.068], [4.048, 2.347, 17.6], [6.751, 6.154, 19.937], [6.04, 9.201, 22.312], [9.54, 9.204, 22.301], [2.482, 1.129, 17.057], [0.769, 3.041, 19.429], [0.654, 0.146, 17.275], [4.291, 6.534, 23.411], [2.534, 7.832, 23.782], [9.533, 2.584, 23.792], [7.786, 7.789, 21.822], [4.179, 2.59, 19.646], [2.065, 1.273, 19.267], [9.542, 5.395, 23.834], [4.29, 5.063, 22.021], [7.511, 2.518, 18.377], [9.541, 7.835, 23.772], [4.324, 9.413, 19.263], [4.287, 2.536, 21.831], [2.539, 9.2, 22.307], [6.101, 9.121, 15.229], [1.315, 2.985, 17.376], [9.571, 3.896, 20.194], [6.622, 5.028, 17.447], [7.764, 7.931, 19.711], [9.542, 0.14, 23.832], [6.041, 5.388, 23.835], [9.414, 9.253, 20.211], [2.428, 9.248, 20.158], [7.473, 8.837, 16.581], [2.536, 0.138, 23.835], [8.549, 10.249, 15.594], [7.79, 5.067, 22.019], [0.793, 7.789, 21.818], [6.038, 2.581, 23.786], [9.539, 3.952, 22.315], [9.919, 1.361, 19.294], [9.052, 6.51, 19.139], [3.847, 8.351, 15.298], [1.112, 6.055, 16.079], [5.063, 5.374, 12.835], [3.94, 4.988, 17.668], [6.184, 9.179, 20.257], [3.623, 9.982, 17.524], [8.837, 7.443, 16.343], [8.249, 4.11, 14.124], [7.812, 7.764, 13.065], [0.171, 9.07, 14.766], [6.179, 7.897, 18.036], [7.468, 0.891, 19.873], [6.903, 0.497, 14.162], [5.91, 3.092, 16.647], [9.041, 1.355, 17.03], [7.227, 2.194, 12.874]]}, "structure_after_r2SCAN": {"cell_angstrom": [10.5, 10.5, 29.0], "elements": "O Si O O O Si Si Si Si O O Si O O Si O O Si O O O Si O O O O O Si Si Si O O O O O Si O Si O Si O O O Si Si O O O Si Si O O Si O Si O O O O O O Si O O Si O O O O O O Si Hf O O Hf O Hf O Hf O O Hf O Hf O O O O O Hf Hf Hf O O Hf O O O Hf O Hf O Hf O O O O Hf Hf Hf Hf O Hf O O O Hf O O O O O Hf O Hf O O O O Hf O O O O Hf O O O O O Hf O O Tl O O O O O O Tl Tl Tl O Ho Ho Ho Ho O", "tags": "0001011010000111101011011110001101000101110000011001111010000110010101112222112111222211111122212211222211112211122221122121221111122111212222111111111111111111", "positions_angstrom": [[9.705, 2.914, 5.239], [5.353, 4.503, 6.65], [2.316, 9.972, 5.764], [4.622, 4.271, 10.682], [0.91, 6.389, 7.58], [7.892, 2.102, 11.398], [3.551, 1.681, 13.773], [0.956, 6.766, 5.98], [2.659, 7.004, 11.584], [6.154, 0.969, 7.846], [7.594, 1.298, 5.677], [10.492, 2.656, 8.39], [0.578, 3.699, 7.294], [7.613, 8.62, 10.094], [4.029, 3.785, 9.246], [1.672, 6.858, 10.257], [2.308, 10.21, 10.189], [9.18, 1.547, 6.016], [5.329, 10.029, 9.945], [6.654, 5.392, 6.271], [2.571, 5.822, 12.744], [2.366, 10.112, 11.821], [1.204, 1.643, 8.767], [0.977, 0.195, 12.416], [6.383, 9.609, 12.253], [3.378, 3.189, 13.115], [9.473, 1.822, 11.763], [7.882, 5.614, 7.276], [3.874, 9.891, 6.3], [2.011, 6.292, 8.765], [7.806, 3.643, 10.866], [6.48, 6.278, 10.436], [5.508, 2.968, 6.133], [4.157, 6.921, 11.008], [10.183, 0.298, 5.666], [0.75, 9.684, 6.229], [4.953, 0.424, 5.598], [7.691, 7.081, 9.613], [9.308, 1.839, 7.614], [3.657, 4.765, 13.49], [10.229, 10.355, 10.176], [3.652, 4.751, 15.136], [0.666, 5.363, 5.157], [6.073, 1.426, 6.28], [3.725, 6.947, 6.463], [9.153, 5.271, 6.432], [5.13, 4.514, 8.271], [2.594, 4.652, 9.055], [8.646, 4.49, 9.803], [10.303, 4.247, 5.973], [4.221, 5.457, 6.005], [9.988, 3.618, 9.58], [1.026, 0.072, 9.217], [7.48, 0.837, 10.44], [5.179, 5.678, 11.221], [3.804, 10.355, 7.865], [9.004, 9.888, 12.646], [2.442, 7.147, 5.527], [4.506, 8.368, 6.226], [0.769, 9.697, 7.863], [0.193, 8.203, 5.764], [6.748, 9.893, 10.74], [4.957, 1.547, 14.576], [7.91, 7.113, 7.927], [4.909, 0.551, 8.814], [2.454, 8.506, 12.209], [7.689, 4.542, 8.497], [4.219, 2.116, 9.198], [3.37, 6.848, 8.059], [3.484, 0.511, 12.59], [8.927, 6.082, 10.139], [9.984, 0.264, 11.752], [0.5, 6.365, 23.068], [0.492, 2.362, 21.5], [0.5, 4.888, 21.684], [3.998, 1.111, 23.08], [7.767, 9.946, 17.966], [1.742, 7.023, 19.311], [2.25, 5.214, 23.5], [2.256, 4.393, 16.778], [1.087, 5.364, 18.405], [3.537, 7.521, 18.523], [5.748, 3.774, 21.974], [5.75, -0.038, 23.507], [0.496, 1.107, 23.08], [7.496, 10.141, 21.686], [4.888, 0.965, 19.217], [9.021, 4.289, 17.161], [0.518, 7.927, 18.147], [2.237, 3.5, 19.926], [5.132, 6.223, 18.058], [0.305, 9.964, 18.908], [7.499, 6.363, 23.071], [3.995, 7.611, 21.493], [0.498, 10.143, 21.679], [7.648, 4.439, 18.704], [2.247, 2.404, 23.454], [7.493, 2.364, 21.494], [7.547, 2.287, 15.317], [9.983, 6.044, 17.087], [5.751, 7.654, 23.448], [7.498, 1.112, 23.078], [3.999, 10.139, 21.691], [2.248, 3.772, 21.978], [5.789, 3.591, 19.819], [2.362, 1.387, 14.864], [3.669, 2.493, 17.24], [6.306, 6.12, 19.556], [5.748, 9.026, 21.976], [9.247, 9.028, 21.964], [2.209, 1.041, 16.832], [0.457, 2.737, 19.302], [0.413, 0.033, 16.976], [3.999, 6.358, 23.075], [2.242, 7.656, 23.445], [9.241, 2.408, 23.456], [7.494, 7.614, 21.486], [4.048, 2.834, 19.295], [1.82, 0.977, 19.006], [9.249, 5.219, 23.498], [3.998, 4.887, 21.685], [7.22, 2.372, 17.975], [9.249, 7.659, 23.435], [3.952, 9.654, 19.089], [3.995, 2.36, 21.495], [2.247, 9.025, 21.97], [6.233, 9.046, 14.941], [0.985, 2.805, 17.239], [9.261, 3.73, 19.854], [6.27, 4.84, 17.126], [7.516, 7.875, 19.327], [9.25, -0.036, 23.496], [5.748, 5.212, 23.499], [9.191, 9.012, 19.9], [2.095, 9.086, 19.87], [7.62, 8.817, 16.28], [2.244, -0.038, 23.499], [8.582, 10.359, 15.403], [7.498, 4.891, 21.683], [0.5, 7.613, 21.482], [5.745, 2.405, 23.449], [9.246, 3.776, 21.979], [9.63, 1.169, 19.06], [8.675, 6.34, 18.729], [3.965, 8.446, 15.083], [0.961, 5.508, 15.837], [5.12, 5.343, 12.868], [3.676, 4.816, 18.185], [5.826, 9.11, 19.856], [3.482, 10.028, 17.227], [8.957, 7.381, 15.974], [8.38, 4.073, 13.904], [7.777, 7.696, 12.964], [0.234, 9.023, 14.659], [6.34, 7.766, 17.534], [7.137, 0.868, 19.534], [6.945, 0.463, 13.961], [5.757, 2.912, 16.243], [8.941, 1.511, 16.78], [6.987, 2.176, 12.679]]}, "notes_on_the_results": {"known_limit": "Where our DFT code holds a lanthanide's 4f shell in the core, it uses pslibrary's PAW files with an added f projector. That projector was set by agreement with VASP, so a repeat in VASP isn't wholly independent. "}, "run_times": ["melt and quench of 2 cells with the learned potential PET-MAD, 64 runs (160 atoms): 2,707 to 10,926 s each on 4 vCPUs (AMD EPYC, Intel Xeon).", "r²SCAN relaxation in our DFT code, 126 runs (160 atoms): 123 to 1,698 s each on 16 vCPUs (AMD EPYC, Intel Xeon).", "HSE06 single point in our DFT code, 4 runs (160 atoms): 469 to 783 s each on 16 vCPUs (AMD EPYC, Intel Xeon)."]}